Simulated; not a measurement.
{"formula": "LaMg2H7", "space_group": "P4_12_12", "property": "relaxed structure and formation energy", "method": {"name": "r²SCAN", "program": "dft", "known_error": "On compounds other than oxides and halides in our tests, it missed measured formation enthalpies by 0.06 eV per atom and volumes by 1.6% on average. Its competing phases and elements may have used one too. Put on one zero, their energies agreed within 0.13 meV per atom in nine of ten, but about one magnetic run in fifty ended in another state."}, "notes": ["A learned potential took the relaxation's first steps, and DFT finished it. No distortion of lower symmetry was looked for, except any that an order of spins or orbitals brings, so the crystal may be unstable against one.", "The hull is built from a list of measured and predicted phases of these elements, in the same method. Most of those were relaxed by a learned potential and then loosely by DFT, which in a few left the potential's cell as it was.", "The formation energy leaves out zero-point energy, which matters with so much hydrogen.", "A label such as H1 counts that element's sites, in the structure's order.", "The formation energy is relative to double hcp La, hcp Mg and H₂ molecules.", "Our list of phases has no other structure of this formula, so none was compared.", "The gap in r²SCAN is typically 20 to 30% too narrow, by our tests."], "structure": {"cell": {"a": 6.334, "c": 9.542}, "sites": [["La", "4a", 0.2285, 0.2285, 0], ["Mg", "8b", 0.023, 0.7375, 0.8993], ["H", "4a", 0.7404, 0.7404, 0], ["H", "8b", 0.0337, 0.9684, 0.3793], ["H", "8b", 0.0635, 0.434, 0.8229], ["H", "8b", 0.1655, 0.699, 0.5059]], "relaxed_in": "r²SCAN", "before_relaxation": {"source": "a calculated one from the Materials Project", "space_group": "P4_12_12", "cell": {"a": 6.338, "c": 9.536}, "sites": [["La", "4a", 0.2292, 0.2292, 0], ["Mg", "8b", 0.024, 0.7375, 0.8973], ["H", "4a", 0.742, 0.742, 0], ["H", "8b", 0.0319, 0.9677, 0.3787], ["H", "8b", 0.0648, 0.4318, 0.8213], ["H", "8b", 0.1637, 0.6989, 0.506]]}}, "values": {"formation_energy_eV_per_atom": -0.433, "energy_above_hull_meV_per_atom": 0, "cohesive_energy_eV_per_atom": 2.8, "band_gap_eV": 2.99, "gap_is_direct": false, "least_direct_gap_eV": 3.28, "density_g_per_cm3": 3.38, "volume_Å3_per_atom": 9.57, "magnetic_order": "none", "dimensions_of_bonding": 3, "is_polar": false, "nearest_neighbours_Å": {"Mg–H": 1.91, "La–H": 2.37}, "neighbours": {"La": "12 H at 2.37 to 2.54 Å", "Mg": "7 H at 1.91 to 2.07 Å", "H1": "4 Mg (2 at 1.99 and 2 at 2.03 Å)", "H2": "1 Mg at 1.91 Å and 2 La at 2.37 and 2.47 Å", "H3": "2 Mg at 2.01 and 2.07 Å (103° apart) and 2 La at 2.37 and 2.46 Å", "H4": "2 Mg at 2.01 and 2.07 Å (103° apart) and 2 La at 2.54 Å"}, "shortest_distances_of_other_pairs_Å": {"Mg–Mg": 3.2, "La–Mg": 3.51, "La–La": 3.97}, "lowest_mixture_of_other_formulas": [{"formula": "MgH2", "space_group": "P4_2/mnm", "share_of_atoms": 0.6, "formation_energy_eV_per_atom": -0.265, "structure_is_from": "the Materials Project"}, {"formula": "LaH3", "space_group": "P6_3cm", "share_of_atoms": 0.4, "formation_energy_eV_per_atom": -0.683, "structure_is_by_analogy": true}], "energy_above_that_mixture_meV_per_atom": 0}, "measured": ["Measured: density 3.349 g/cm³."], "notes_on_the_results": {"notes": ["Through its 12 H, La shares faces with 4 La, edges with 8 Mg, and corners with 4 Mg. Through its 7 H, Mg shares edges with 4 La and 4 Mg, and corners with 2 La and 2 Mg.", "The relaxed crystal is itself among the listed phases, one from the Materials Project, and the Materials Project or the COD lists a sample in its space group.", "No moments survive from a start with parallel spins.", "The band gap is indirect, from a point near k = (0, 0, 0.17) to a point near k = (0.39, 0.39, 0.23). The least direct gap lies at a point near k = (0.31, 0.31, 0.27). Here k is in the reciprocal axes of the conventional cell."]}, "run_times": {"relaxation_and_ground_state": ["The learned potential PET-MAD, first guess at the structure, which DFT may not use (40 atoms): 8 s on 4 vCPUs (AMD EPYC).", "r²SCAN single point (40 atoms, 36 k-points, spin-polarised): 21 s on 4 vCPUs (Intel Xeon).", "r²SCAN single point (40 atoms, 100 k-points): 9 s on 16 vCPUs (AMD EPYC).", "r²SCAN relaxation (40 atoms, 36 k-points, 5 steps): 13 s on 16 vCPUs (AMD EPYC).", "r²SCAN single point with band energies, 3 runs (40 atoms, 36 k-points): from 11 s (bands at 33 k-points) to 15 s (bands at 54 k-points) on 16 vCPUs (AMD EPYC), summing to 39 s.", "Together these used 18 vCPU-minutes."]}}